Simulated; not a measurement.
{"formula": "Er2Ti2O5S2", "space_group": "I4/mmm", "property": "orbital make-up of the electronic states", "method": {"name": "r²SCAN, with Löwdin's projections of the states", "program": "our DFT code", "known_error": "In our tests on 61 crystals, our DFT code and VASP agreed within 0.05 eV on a centre and 1 point on a share nine times in ten, but another choice of orbitals often changes a share by 10 to 60% of itself, and typically moves a centre by 0.1 eV, or by 0.3 for an early metal's d and 0.7 for a metal's p."}, "notes": ["Our DFT code projects the states on free atoms' orbitals, made orthogonal by Löwdin's method, and our own script averages over energy, so counts and shares are approximate.", "A shell's centre is the mean energy of the middle 80% of its filled states, over all its element's atoms, and its marks are the means around their 10% and 90% points. Its count includes its share of the bonds, so a formally empty shell has one too.", "What a shell has below the lowest energy that is counted, as in the 2s bands of N, O and F, is left out, so its count can be short.", "Energies are from the valence-band top, and states are counted down to −12 eV. A shell may have gaps between its marks, so its centre is a mean and needn't be a level. Weight in a distant band can pull a mark far out, and the centre too.", "The shares of the highest filled and the lowest empty state are means over any states that are degenerate with them. Those within 0.3 eV can differ, since a flatter band nearby can outweigh that state.", "The rest of the states lies in shells that aren't named, such as most elements' outer s, or in no orbital, as between the atoms. Most metals' empty p shells aren't projected on, so their neighbours' counts and shares take in part of that weight.", "The d shell of Er is wide enough to take in part of the neighbours' states, so its weight in the filled states can be too high.", "The remaining notes are on the crystal's structure and ground state.", "Er is calculated as trivalent, with its 4f electrons held in the core, so their moment and levels are left out. Its PAW file is pslibrary's, regenerated with an added f projector that was set by agreement with VASP."], "values": {"filled_shells": {"Er 5d": {"electrons_per_atom": 1.5, "centre_eV": -3.79, "lower_mark_eV": -10.0, "upper_mark_eV": -1.0}, "Ti 3d": {"electrons_per_atom": 2.0, "centre_eV": -5.09, "lower_mark_eV": -5.9, "upper_mark_eV": -3.1}, "O 2p": {"electrons_per_atom": 4.9, "centre_eV": -4.27, "lower_mark_eV": -5.8, "upper_mark_eV": -2.4}, "S 3p": {"electrons_per_atom": 4.7, "centre_eV": -1.83, "lower_mark_eV": -4.0, "upper_mark_eV": -0.6}}, "shares_within_0.3_eV_of_the_valence_band_top_percent": {"S 3p": 82, "O 2p": 8, "Er 5d": 4, "Ti 3d": 1, "the rest": 5}, "shares_within_0.3_eV_of_the_conduction_band_bottom_percent": {"Ti 3d": 94, "O 2p": 3, "Er 5d": 3}, "shares_of_the_highest_filled_state_percent": {"S 3p": 91, "O 2p": 4, "Er 5d": 3, "the rest": 2}, "shares_of_the_lowest_empty_state_percent": {"Ti 3d": 97, "Er 5d": 3}}, "structure": {"cell": {"a": 3.746, "c": 22.816}, "sites": [["Er", "4e", 0, 0, 0.3334], ["Ti", "4e", 0, 0, 0.0789], ["O", "2a", 0, 0, 0], ["O", "8g", 0, 0.5, 0.1004], ["S", "4e", 0, 0, 0.2053]], "relaxed_in": "r²SCAN", "starting_structure": "a calculated one, made by putting other elements into a structure from the Materials Project or the Crystallography Open Database and relaxing it with the learned potential PET-OMat"}, "ground_state": {"method": "r²SCAN", "program": "our DFT code", "energy_above_hull_meV_per_atom": 0, "magnetic_order_without_4f_moments": "none"}, "notes_on_the_results": {"notes": ["The remaining notes are on the crystal's structure and ground state.", "At its size, the gap in r²SCAN is typically 20 to 40% too narrow, by our tests, and can be under half the real one."]}, "run_times": {"this_property": ["Our DFT code, r²SCAN single point with density of states (11 atoms, 7×7×7 k-mesh, 15×15×15 k-mesh for the density of states): 27 s on 16 vCPUs (Intel Xeon)."]}}